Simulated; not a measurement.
{"formula": "Li2CoCrO4", "space_group": "P2/m", "property": "orbital make-up of the electronic states", "method": {"name": "r²SCAN+U (U = 2.3 eV on Co and 1 eV on Cr), with Löwdin's projections of the states", "program": "our DFT code", "known_error": "In our tests on eleven compounds of Cr to Ni, VASP's U, which acts on other orbitals than our DFT code's, gave the d states 1 to 9 points more of the valence edge, in one made the lowest empty state another band's, and moved the d states' centre up by up to 0.4 eV and the anion's p down by up to 0.6 in the five where those were compared, while another choice of orbitals often changes a share by 10 to 60% of itself."}, "notes": ["Our DFT code projects the states on free atoms' orbitals, made orthogonal by Löwdin's method, and our own script averages over energy, so counts and shares are approximate.", "A shell's centre is the mean energy of the middle 80% of its filled states, over all its element's atoms, and its marks are the means around their 10% and 90% points. Its count includes its share of the bonds, so a formally empty shell has one too.", "What a shell has below the lowest energy that is counted, as in the 2s bands of N, O and F, is left out, so its count can be short.", "Energies are from the valence-band top, and states are counted down to −12 eV. A shell may have gaps between its marks, so its centre is a mean and needn't be a level. Weight in a distant band can pull a mark far out, and the centre too.", "The U lowers the filled states of the shell that it acts on and raises the empty ones, so these figures depend on its size.", "The shares of the highest filled and the lowest empty state are means over any states that are degenerate with them. Those within 0.3 eV can differ, since a flatter band nearby can outweigh that state.", "The rest of the states lies in shells that aren't named, such as most elements' outer s, or in no orbital, as between the atoms. Most metals' empty p shells aren't projected on, so their neighbours' counts and shares take in part of that weight.", "The remaining notes are on the crystal's structure and ground state.", "In our tests on oxides, the gap in r²SCAN with a U missed measured ones by 0.5 eV on average, and was about as often too wide as too narrow.", "r²SCAN+U can choose the wrong magnetic order, or give one to a crystal that really has none."], "structure": {"cell": {"a": 4.949, "b": 2.85, "c": 5.021, "beta": 109.24}, "sites": [["Li", "1a", 0, 0, 0], ["Li", "1e", 0.5, 0.5, 0], ["Co", "1f", 0, 0.5, 0.5], ["Cr", "1g", 0.5, 0, 0.5], ["O", "2m", 0.234, 0, 0.721], ["O", "2n", 0.2509, 0.5, 0.2734]], "relaxed_in": "r²SCAN+U (U = 2.3 eV on Co and 1 eV on Cr)", "starting_structure": "a calculated one from the Alexandria database"}, "values": {"filled_shells": {"Co 3d": {"electrons_per_atom": 7.2, "centre_eV": -2.64, "lower_mark_eV": -5.5, "upper_mark_eV": -1.0}, "Cr 3d": {"electrons_per_atom": 4.1, "centre_eV": -2.16, "lower_mark_eV": -5.6, "upper_mark_eV": -0.1}, "O 2p": {"electrons_per_atom": 5.1, "centre_eV": -3.62, "lower_mark_eV": -5.8, "upper_mark_eV": -1.3}}, "shares_within_0.3_eV_of_the_valence_band_top_percent": {"Cr 3d": 59, "O 2p": 33, "Co 3d": 4, "the rest": 3}, "shares_within_0.3_eV_of_the_conduction_band_bottom_percent": {"Co 3d": 69, "O 2p": 22, "Cr 3d": 2, "the rest": 7}, "shares_of_the_highest_filled_state_percent": {"Cr 3d": 55, "O 2p": 37, "Co 3d": 5, "the rest": 3}, "shares_of_the_lowest_empty_state_percent": {"Co 3d": 72, "O 2p": 16, "the rest": 11}}, "ground_state": {"method": "r²SCAN+U", "program": "our DFT code", "energy_above_hull_meV_per_atom": 11, "magnetic_order": "antiferromagnetic"}, "run_times": {"this_property": ["Our DFT code, r²SCAN+U single point with density of states (16 atoms, 6×6×6 k-mesh, 12×12×12 k-mesh for the density of states, spin-polarised): 2.1 min on 16 vCPUs (Intel Xeon)."]}}